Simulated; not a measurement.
{"formula": "Ce2GeNbN5", "space_group": "Cmc2_1", "property": "orbital make-up of the electronic states", "method": {"name": "r²SCAN, with Löwdin's projections of the states", "program": "our DFT code", "known_error": "In our tests on 61 crystals, our DFT code and VASP agreed within 0.05 eV on a centre and 1 point on a share nine times in ten, but another choice of orbitals often changes a share by 10 to 60% of itself, and typically moves a centre by 0.1 eV, or by 0.3 for an early metal's d and 0.7 for a metal's p."}, "notes": ["Our DFT code projects the states on free atoms' orbitals, made orthogonal by Löwdin's method, and our own script averages over energy, so counts and shares are approximate.", "A shell's centre is the mean energy of the middle 80% of its filled states, over all its element's atoms, and its marks are the means around their 10% and 90% points. Its count includes its share of the bonds, so a formally empty shell has one too.", "What a shell has below the lowest energy that is counted, as in the 2s bands of N, O and F, is left out, so its count can be short.", "Energies are from the Fermi level, and states are counted down to −12 eV, or −17 for Ge 4s. A shell may have gaps between its marks, so its centre is a mean and needn't be a level. Weight in a distant band can pull a mark far out, and the centre too.", "Densities of states are of both spins, and are converged to about 5%, except beside narrow peaks and in dips. Those at the Fermi level are averaged over about 0.1 eV, so beside a steep edge they take in its tail.", "The rest of the states lies in shells that aren't named, such as most elements' outer s, or in no orbital, as between the atoms. Most metals' empty p shells aren't projected on, so their neighbours' counts and shares take in part of that weight.", "The d shell of Ce is wide enough to take in part of the neighbours' states, so its weight in the filled states and at the Fermi level can be too high.", "These states are calculated without spin–orbit coupling, which would split Ce 4f.", "The remaining notes are on the crystal's structure and ground state.", "r²SCAN leaves the 4f electron of trivalent Ce at the Fermi level, which can make an insulator a metal. A partly filled 4f shell has several states in r²SCAN, and a calculation can end in one that is up to 0.1 eV per atom above the lowest.", "r²SCAN can give a metal moments that are too large, or that the real one lacks, and can choose the wrong order."], "caution": "The crystal's structure or ground state is in some doubt; see the notes after the results.", "values": {"filled_shells": {"Ce 5d": {"electrons_per_atom": 1.5, "centre_eV": -4.11, "lower_mark_eV": -6.1, "upper_mark_eV": -1.9}, "Ce 4f": {"electrons_per_atom": 1.1, "centre_eV": -1.09, "lower_mark_eV": -3.9, "upper_mark_eV": -0.1}, "Ge 4s": {"electrons_per_atom": 0.7, "centre_eV": -10.38, "lower_mark_eV": -16.6, "upper_mark_eV": -6.7}, "Ge 4p": {"electrons_per_atom": 1.1, "centre_eV": -5.83, "lower_mark_eV": -7.6, "upper_mark_eV": -4.0}, "Nb 4d": {"electrons_per_atom": 3.0, "centre_eV": -4.56, "lower_mark_eV": -6.2, "upper_mark_eV": -1.7}, "N 2p": {"electrons_per_atom": 4.0, "centre_eV": -4.05, "lower_mark_eV": -6.5, "upper_mark_eV": -2.4}}, "states_at_the_fermi_level_per_eV_per_atom": 0.47, "mean_states_per_eV_per_atom_in_ranges_from_the_fermi_level": {"−1.5 to 0 eV": 0.15, "−0.3 to 0 eV": 0.52, "0 to 0.3 eV": 0.48, "0 to 1.5 eV": 1.58}, "shares_at_the_fermi_level_percent": {"Ce 4f": 77, "Nb 4d": 11, "Ce 5d": 5, "N 2p": 5, "the rest": 1}, "states_at_the_fermi_level_per_eV_per_atom_of_its_element": {"Ce 5d": 0.11, "Ce 4f": 1.63, "Ge 4s": 0.006, "Ge 4p": 0.012, "Nb 4d": 0.45, "N 2p": 0.042}}, "structure": {"cell": {"a": 3.214, "b": 13.874, "c": 10.427}, "sites": [["Ce", "4a", 0, 0.1214, 0], ["Ce", "4a", 0, 0.1345, 0.4415], ["Ge", "4a", 0, 0.4945, 0.243], ["Nb", "4a", 0, 0.2278, 0.7144], ["N", "4a", 0, 0.0569, 0.6771], ["N", "4a", 0, 0.2836, 0.0778], ["N", "4a", 0, 0.2943, 0.3489], ["N", "4a", 0, 0.3692, 0.7079], ["N", "4a", 0, 0.5004, 0.4211]], "relaxed_in": "r²SCAN", "starting_structure": "a calculated one from the Alexandria database"}, "ground_state": {"method": "r²SCAN", "program": "our DFT code", "energy_above_hull_meV_per_atom": 52, "magnetic_order": "antiferromagnetic", "kind_of_order_is_decided_in_this_method": false}, "notes_on_the_results": {"notes": ["Within 1.5 eV of the Fermi level the density of states, per eV and atom and averaged over about 0.1 eV, is highest (2.25) at +0.85 eV. Unaveraged, it is under 0.002, as in a gap or a very light band, from about −1.73 to −1.43 eV.", "The remaining notes are on the crystal's structure and ground state.", "The magnetic order is undecided, since the lowest states are too close to rank with confidence."]}, "run_times": {"this_property": ["Our DFT code, r²SCAN single point with density of states (18 atoms, 484 k-points, 3,087-point k-mesh for the density of states, spin-polarised): 13 min on 16 vCPUs (AMD EPYC)."]}}